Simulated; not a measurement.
{"series": "The I1 stacking fault on (0 0 0 1) in hcp Ru, by normal strain", "what_changes": "the normal strain", "about": "These values are gathered from the members' own records, and the series may have further members that aren't given here. A pair of members is compared in the methods that have both. The methods disagree on it if two put it in opposite orders, each by more than any stated margin, and it's otherwise too close to tell if one is within that margin. Signs are counted likewise. A percentage is null where the mean size is within the margin. Agreement between methods doesn't show that they're right.", "quantities": [{"quantity": "the fault's energy, in mJ/m²", "methods_and_checks": [{"for": ["−3% of normal strain", "+3% of normal strain"], "about": "r²SCAN relaxed a member in the DFT code, with plane waves and PAW, and any other functional is a single point on that structure, scaled to its own volume but for HSE06 and TASK. The strain lies along the normal, with the plane's lattice held. Every functional's energy is at r²SCAN's constant normal stress, and counts the work done against that, which is most of the strain's effect, so their agreement on it says little. Against measured intrinsic faults in eight fcc metals, three of them from compilations, the median error was 7% (11 mJ/m²) in r²SCAN, 9% in PBEsol and 21% in RPBE. Other stackings weren't checked, nor any hcp metal but Co. The effect of strain or of carriers hasn't been checked against measurements."}, {"for": ["none"], "about": "r²SCAN relaxed a member in the DFT code, with plane waves and PAW, and any other functional is a single point on that structure, scaled to its own volume but for HSE06 and TASK. Against measured intrinsic faults in eight fcc metals, three of them from compilations, the median error was 7% (11 mJ/m²) in r²SCAN, 9% in PBEsol and 21% in RPBE. Other stackings weren't checked, nor any hcp metal but Co."}], "members": [{"member": "−3% of normal strain", "r2SCAN": 446.0, "PBEsol": 437.0, "RPBE": 402.0, "LDA": 448.0}, {"member": "none", "r2SCAN": 353.0, "PBEsol": 348.0, "RPBE": 311.0, "LDA": 359.0}, {"member": "+3% of normal strain", "r2SCAN": 282.0, "PBEsol": 280.0, "RPBE": 238.0, "LDA": 294.0}], "agreement": {"margin": 2.0, "all methods": {"on_each_member's_sign": {"agree": 3, "disagree": 0}, "on_each_pair's_order": {"agree": 3, "disagree": 0}}, "PBEsol against r2SCAN": {"on_each_member's_sign": {"agree": 3, "disagree": 0}, "on_each_pair's_order": {"agree": 3, "disagree": 0}, "mean_difference": -5.33, "mean_absolute_difference_as_percent_of_the_mean_size": 1.5, "mean_absolute_difference_in_changes_between_members_as_percent_of_their_mean_size": 4.3}, "RPBE against r2SCAN": {"on_each_member's_sign": {"agree": 3, "disagree": 0}, "on_each_pair's_order": {"agree": 3, "disagree": 0}, "mean_difference": -43.3, "mean_absolute_difference_as_percent_of_the_mean_size": 12.0, "mean_absolute_difference_in_changes_between_members_as_percent_of_their_mean_size": 1.2}, "LDA against r2SCAN": {"on_each_member's_sign": {"agree": 3, "disagree": 0}, "on_each_pair's_order": {"agree": 3, "disagree": 0}, "mean_difference": 6.67, "mean_absolute_difference_as_percent_of_the_mean_size": 1.9, "mean_absolute_difference_in_changes_between_members_as_percent_of_their_mean_size": 6.1}}}]}